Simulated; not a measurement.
{"material": "amorphous Al₀.₆Si₀.₄O₁.₇ on monolayer MoS₂", "family": "amorphous insulators on monolayer channels", "design": {"channel": "MoS2", "host": "Al", "guest": "Si", "share": 0.4, "nitrogen": 0}, "what": "one periodic stack of amorphous Al₀.₆Si₀.₄O₁.₇ and monolayer MoS₂, with two interfaces", "formula": "Al30Mo12H8O89S24Si20", "method": "A stack is periodic, with one perfect trigonal prismatic sheet of 12 formula units between the two faces of a film of the insulator. The film was melted and quenched alone by the learned potential PET-MAD, with every mass set to 25 u, and four hydrogens on each face, which extra anions balance (two H₂O in an oxide). Restraints kept it within 21 Å, the anions apart, and each hydrogen on an anion near its face. That potential, with D3's dispersion, laid the sheet on the film and set the stack's height. Then r²SCAN+rVV10 relaxed its atoms for up to about eight steps at Γ, and r²SCAN at one other k-point lined up the sheet and the film's middle by the potentials at their atoms. The insulator's edges are medians over 6 cells of the glass alone, which PET-MAD quenched and r²SCAN relaxed. They are from PBE0 with 1/ε∞ of exact exchange, in one snapshot of PET-MAD's zero-point and 300 K vibrations. The sheet is cut from the 2H crystal, as r²SCAN+rVV10 relaxes that. Its edges are the free sheet's in HSE06, each moved as spin–orbit coupling moves r²SCAN's. The code is our DFT code, but for the crystal, the spin–orbit shifts and the glass's ε∞, which are VASP's.", "check_against_measurements": {"summary": "This method failed its check, against 20 barriers for holes by photoemission on MoS₂ and WS₂ of one or more layers. A change of insulator was 1.31 eV off (root mean square), where 0.5 was allowed and predicting no change gives 1.28. The values were 1.0 eV off, and the worst, one each of TiO₂ and ZnO, 2.5 eV. Three changes of channel on silica were 0.95 eV off, against 0.57. Six conduction edges by internal photoemission were from 0.4 eV too low to 1.4 eV too high. These figures are from before hydrogen was tethered to the anions in the melt. The channel's gap, which the barrier for electrons subtracts, is unchecked, as are the density, the permittivity and the bonds.", "properties": {}}, "caveats": ["The barriers rest on the dipoles of the film's faces, which the potential and the assumed amount of hydrogen set, and the standard errors leave that out. The potential feels no long-range field, and nothing keeps a film unpolarised. So a stack's barriers are for the film's middle, between faces whose own can differ by 2 eV. An insulator that is grown on a sheet may meet it quite differently, and its screening of the sheet's gap isn't included.", "A stack has a gap if r²SCAN gives it over 0.3 eV at its one k-point. The others are averaged in, and the mean is unsound if they are the majority.", "By our own rule, a cell is partly crystallised if its cations' strongest Bragg peak is over half a perfect crystal's. Glassy ones have 0.15 to 0.4 of it, and some lie between.", "The hybrid's gaps of these glasses can miss those of real films by about 2 eV either way. Silica's is 9.9 eV against a measured 8.9 (Afanas'ev and Stesmans, 2000).", "The quick quench leaves defects in some films, such as molecules of water, or silicon with under four anions."], "against_photoemission": "This very pair wasn't compared. In the check's Al₂O₃ on monolayer MoS₂, the insulator's conduction edge over the channel's valence edge is 0.31 eV above one group's measured value, and the barrier for holes is 0.61 eV below one group's measured value. In the check's Al₂O₃ on multilayer MoS₂, the barrier for holes is within 0.1 eV of the median of 2 series of measurements (whose values span 0.0 eV). In the check's Al₀.₇₁Hf₀.₂₉O₁.₆₅ on multilayer MoS₂, the barrier for holes is 0.25 eV below one group's measured value. This design may miss by another amount.", "this_stack": {"electron_barrier_ev": 2.494, "hole_barrier_ev": 3.555, "r2scan_gap_at_one_k_point_ev": 2.119}, "mean_of_all_stacks": {"electron_barrier_ev": 2.426, "hole_barrier_ev": 3.625, "percent_with_a_gap": 100.0}, "partly_crystallised": false, "strongest_bragg_peak_of_the_cations": 0.156, "closest_pair_across_without_hydrogen": {"atoms": "S–O", "angstrom": 2.93}, "hydrogens_on_no_anion": 0, "oxygens_with_two_or_more_hydrogens": 1, "silicons_with_under_four_anions": 0, "quench_ps": 14.1, "structure_from_learned_potential": {"lattice_angstrom": [[11.0, 0.0, 0.0], [-5.5, 9.526, 0.0], [0.0, 0.0, 26.631]], "sites_fractional": [["Mo", 0.1734, 0.6691, 0.0522], ["S", 0.8422, 0.3396, 0.9977], ["S", 0.8386, 0.3353, 0.1116], ["Mo", 0.3402, 0.0017, 0.0516], ["S", 0.0051, 0.6683, 0.9944], ["S", 0.0081, 0.6711, 0.1114], ["Mo", 0.1731, 0.1694, 0.0527], ["S", 0.839, 0.8358, 0.9942], ["S", 0.8397, 0.8359, 0.111], ["Mo", 0.341, 0.5026, 0.0526], ["S", 0.0058, 0.1695, 0.9946], ["S", 0.0058, 0.1679, 0.1116], ["Mo", 0.5074, 0.835, 0.0519], ["S", 0.1731, 0.5012, 0.9946], ["S", 0.1753, 0.5043, 0.1113], ["Mo", 0.5066, 0.3358, 0.0528], ["S", 0.1724, 0.0028, 0.994], ["S", 0.1736, 0.0021, 0.1102], ["Mo", 0.6727, 0.6687, 0.0527], ["S", 0.3404, 0.3358, 0.9943], ["S", 0.3402, 0.336, 0.1111], ["Mo", 0.8393, 0.0018, 0.0527], ["S", 0.5067, 0.6681, 0.9939], ["S", 0.5066, 0.6696, 0.1109], ["Mo", 0.672, 0.1676, 0.0531], ["S", 0.3402, 0.8348, 0.9934], ["S", 0.3418, 0.8354, 0.1096], ["Mo", 0.8395, 0.5048, 0.054], ["S", 0.5075, 0.17, 0.994], ["S", 0.5051, 0.168, 0.1109], ["Mo", 0.0056, 0.8352, 0.0524], ["S", 0.6733, 0.5021, 0.9948], ["S", 0.6717, 0.5025, 0.1117], ["Mo", 0.008, 0.3358, 0.0539], ["S", 0.674, 0.0024, 0.9941], ["S", 0.6725, 0.0011, 0.1111], ["Si", 0.2929, 0.2956, 0.6027], ["O", 0.8032, 0.9974, 0.7593], ["O", 0.0388, 0.0244, 0.3204], ["O", 0.322, 0.9019, 0.5639], ["O", 0.0311, 0.7271, 0.5735], ["O", 0.9273, 0.5183, 0.4043], ["O", 0.5483, 0.525, 0.6849], ["O", 0.3306, 0.8189, 0.4788], ["O", 0.5328, 0.485, 0.346], ["Al", 0.3398, 0.0712, 0.3536], ["O", 0.5477, 0.4955, 0.5159], ["O", 0.8111, 0.6613, 0.5111], ["O", 0.9901, 0.072, 0.6897], ["O", 0.0219, 0.7398, 0.7427], ["Al", 0.9579, 0.9965, 0.3777], ["O", 0.7328, 0.1626, 0.8106], ["O", 0.8192, 0.0335, 0.4601], ["Si", 0.6201, 0.8771, 0.364], ["O", 0.4555, 0.6096, 0.7609], ["Si", 0.0929, 0.97, 0.2752], ["Si", 0.9142, 0.1875, 0.4381], ["O", 0.3315, 0.2162, 0.3796], ["Al", 0.1897, 0.736, 0.5293], ["Al", 0.6912, 0.6745, 0.3698], ["Al", 0.2101, 0.6187, 0.321], ["O", 0.965, 0.393, 0.2186], ["Al", 0.7036, 0.0577, 0.624], ["Al", 0.4718, 0.3535, 0.6717], ["O", 0.7288, 0.9936, 0.568], ["O", 0.083, 0.7622, 0.4716], ["O", 0.6352, 0.9973, 0.3288], ["O", 0.9511, 0.3818, 0.5689], ["Al", 0.8334, 0.9152, 0.8198], ["Si", 0.3607, 0.8321, 0.4186], ["O", 0.5175, 0.8557, 0.4116], ["Al", 0.6247, 0.4883, 0.8404], ["O", 0.8453, 0.5318, 0.2575], ["O", 0.2442, 0.8729, 0.2089], ["Si", 0.4124, 0.5359, 0.3494], ["O", 0.2289, 0.683, 0.3926], ["O", 0.7926, 0.6187, 0.8655], ["O", 0.2599, 0.8655, 0.7818], ["O", 0.1878, 0.0777, 0.7537], ["O", 0.812, 0.7793, 0.5967], ["O", 0.1002, 0.5614, 0.4949], ["Al", 0.2309, 0.2813, 0.4124], ["O", 0.744, 0.2355, 0.6291], ["O", 0.4659, 0.0142, 0.8601], ["Al", 0.4179, 0.009, 0.5116], ["Si", 0.294, 0.52, 0.7327], ["O", 0.8231, 0.2436, 0.408], ["O", 0.0372, 0.5106, 0.3087], ["Si", 0.6878, 0.0541, 0.7635], ["O", 0.0094, 0.2988, 0.4814], ["Al", 0.8823, 0.2048, 0.8537], ["O", 0.5149, 0.1889, 0.3338], ["Al", 0.5982, 0.1629, 0.6777], ["Al", 0.1561, 0.1851, 0.717], ["O", 0.2484, 0.9879, 0.2965], ["Al", 0.4084, 0.8826, 0.8162], ["Si", 0.4944, 0.663, 0.8232], ["O", 0.7305, 0.933, 0.6562], ["O", 0.2162, 0.6518, 0.5881], ["O", 0.5802, 0.0376, 0.4984], ["O", 0.8223, 0.6801, 0.3343], ["O", 0.3203, 0.4587, 0.3983], ["Si", 0.9093, 0.7677, 0.5546], ["O", 0.9964, 0.8085, 0.2607], ["O", 0.5309, 0.9287, 0.7674], ["O", 0.9547, 0.8551, 0.8097], ["O", 0.2215, 0.164, 0.565], ["O", 0.3066, 0.5342, 0.3089], ["Al", 0.085, 0.6636, 0.6267], ["O", 0.5191, 0.2462, 0.6987], ["Al", 0.0787, 0.627, 0.434], ["O", 0.6433, 0.7754, 0.5177], ["O", 0.7597, 0.2145, 0.8973], ["O", 0.4813, 0.7514, 0.6047], ["Al", 0.5749, 0.3788, 0.5506], ["O", 0.0119, 0.6141, 0.8272], ["Al", 0.0941, 0.5221, 0.8169], ["Al", 0.1782, 0.7356, 0.7342], ["Si", 0.97, 0.4042, 0.5097], ["O", 0.7198, 0.6813, 0.246], ["O", 0.9406, 0.5117, 0.6471], ["Si", 0.8405, 0.3946, 0.6068], ["O", 0.3425, 0.956, 0.3959], ["Al", 0.3252, 0.5829, 0.612], ["O", 0.8235, 0.3814, 0.4865], ["O", 0.459, 0.2059, 0.5214], ["O", 0.2748, 0.2568, 0.6627], ["O", 0.6565, 0.7848, 0.8211], ["Al", 0.6106, 0.1794, 0.8566], ["Si", 0.3331, 0.9151, 0.2606], ["O", 0.0006, 0.9135, 0.5218], ["Si", 0.9072, 0.4269, 0.2706], ["O", 0.5948, 0.3244, 0.8527], ["Al", 0.1174, 0.9126, 0.7755], ["O", 0.5461, 0.7059, 0.3482], ["O", 0.5227, 0.0068, 0.64], ["O", 0.4904, 0.5297, 0.8499], ["O", 0.1311, 0.0701, 0.2262], ["O", 0.3024, 0.5673, 0.6759], ["O", 0.4629, 0.3462, 0.6036], ["Al", 0.6204, 0.1325, 0.2995], ["Al", 0.3783, 0.8477, 0.6186], ["O", 0.2131, 0.3553, 0.7426], ["O", 0.6499, 0.3591, 0.413], ["O", 0.6615, 0.6502, 0.4328], ["O", 0.1744, 0.8538, 0.8955], ["Si", 0.8452, 0.6715, 0.2751], ["O", 0.7728, 0.8863, 0.3736], ["O", 0.7108, 0.5657, 0.7797], ["O", 0.2595, 0.2605, 0.474], ["Si", 0.8365, 0.9462, 0.7022], ["Al", 0.6406, 0.6293, 0.7336], ["Si", 0.7984, 0.3744, 0.4253], ["O", 0.3013, 0.7816, 0.293], ["Si", 0.0812, 0.9076, 0.472], ["O", 0.4915, 0.0353, 0.2542], ["Al", 0.6739, 0.8179, 0.5913], ["Al", 0.8958, 0.6673, 0.8023], ["O", 0.0393, 0.94, 0.4194], ["O", 0.7863, 0.7871, 0.716], ["O", 0.7322, 0.4278, 0.5792], ["O", 0.1931, 0.5843, 0.7582], ["O", 0.25, 0.0187, 0.487], ["Al", 0.6812, 0.9591, 0.5032], ["O", 0.7799, 0.2798, 0.2895], ["O", 0.7156, 0.1403, 0.7128], ["O", 0.0302, 0.3612, 0.8405], ["O", 0.8896, 0.055, 0.8587], ["Si", 0.2966, 0.1746, 0.5114], ["O", 0.0342, 0.1795, 0.4009], ["Si", 0.6609, 0.6442, 0.4924], ["O", 0.272, 0.4219, 0.5858], ["O", 0.2264, 0.7782, 0.6681], ["O", 0.3815, 0.7129, 0.8373], ["Al", 0.5244, 0.3302, 0.3691], ["H", 0.268, 0.948, 0.1854], ["H", 0.121, 0.1514, 0.2299], ["H", 0.0458, 0.4718, 0.204], ["H", 0.7017, 0.6512, 0.2117], ["H", 0.1374, 0.7751, 0.8724], ["H", 0.2734, 0.916, 0.8879], ["H", 0.7845, 0.269, 0.9278], ["H", 0.8392, 0.6025, 0.8929]]}, "structure_after_r2scan": {"lattice_angstrom": [[11.0, 0.0, 0.0], [-5.5, 9.526, 0.0], [0.0, 0.0, 26.631]], "sites_fractional": [["Mo", 0.1939, 0.6968, 0.0442], ["S", 0.8627, 0.3674, 0.9881], ["S", 0.8602, 0.3635, 0.1033], ["Mo", 0.361, 0.0301, 0.0437], ["S", 0.0266, 0.697, 0.9857], ["S", 0.0285, 0.6984, 0.1035], ["Mo", 0.1943, 0.1973, 0.0443], ["S", 0.8607, 0.864, 0.9856], ["S", 0.8611, 0.8639, 0.1031], ["Mo", 0.3612, 0.5304, 0.0442], ["S", 0.0271, 0.1975, 0.9857], ["S", 0.0278, 0.1967, 0.1033], ["Mo", 0.5277, 0.8631, 0.044], ["S", 0.1941, 0.5299, 0.9857], ["S", 0.195, 0.5313, 0.1032], ["Mo", 0.527, 0.363, 0.0446], ["S", 0.194, 0.0309, 0.9855], ["S", 0.1951, 0.0305, 0.1026], ["Mo", 0.694, 0.6974, 0.0444], ["S", 0.3611, 0.3636, 0.9855], ["S", 0.3605, 0.3636, 0.103], ["Mo", 0.8608, 0.0304, 0.0445], ["S", 0.5278, 0.6966, 0.9853], ["S", 0.5274, 0.6971, 0.1029], ["Mo", 0.6936, 0.1962, 0.0447], ["S", 0.3604, 0.8626, 0.9851], ["S", 0.3618, 0.8636, 0.1021], ["Mo", 0.8608, 0.5322, 0.0454], ["S", 0.5281, 0.1972, 0.9855], ["S", 0.5266, 0.1958, 0.103], ["Mo", 0.0276, 0.864, 0.0443], ["S", 0.6936, 0.53, 0.9865], ["S", 0.6929, 0.5306, 0.1036], ["Mo", 0.0285, 0.364, 0.045], ["S", 0.6941, 0.0294, 0.986], ["S", 0.6936, 0.0294, 0.1032], ["Si", 0.297, 0.2893, 0.6096], ["O", 0.812, 0.9918, 0.758], ["O", 0.0328, 0.016, 0.3231], ["O", 0.3181, 0.894, 0.5668], ["O", 0.0251, 0.7184, 0.5751], ["O", 0.9242, 0.5104, 0.4054], ["O", 0.5564, 0.5323, 0.6936], ["O", 0.3256, 0.8155, 0.4806], ["O", 0.5255, 0.4803, 0.3487], ["Al", 0.333, 0.0666, 0.3543], ["O", 0.5433, 0.4941, 0.5205], ["O", 0.8074, 0.6608, 0.5116], ["O", 0.9996, 0.0603, 0.6876], ["O", 0.0246, 0.7285, 0.7555], ["Al", 0.9523, 0.9903, 0.3803], ["O", 0.7313, 0.1576, 0.8058], ["O", 0.816, 0.0299, 0.4653], ["Si", 0.6135, 0.8735, 0.3656], ["O", 0.4165, 0.5781, 0.7644], ["Si", 0.0849, 0.9617, 0.2772], ["Si", 0.9091, 0.1813, 0.441], ["O", 0.3254, 0.2108, 0.3816], ["Al", 0.1855, 0.7295, 0.5317], ["Al", 0.6826, 0.67, 0.3735], ["Al", 0.2027, 0.6152, 0.3223], ["O", 0.953, 0.3939, 0.2179], ["Al", 0.7017, 0.0506, 0.6333], ["Al", 0.482, 0.3618, 0.6786], ["O", 0.7207, 0.9885, 0.5747], ["O", 0.0785, 0.7584, 0.4734], ["O", 0.6281, 0.9912, 0.3292], ["O", 0.9454, 0.3745, 0.5702], ["Al", 0.8215, 0.8936, 0.8172], ["Si", 0.3538, 0.8287, 0.4201], ["O", 0.5104, 0.8535, 0.4127], ["Al", 0.6202, 0.4769, 0.8416], ["O", 0.8292, 0.523, 0.2622], ["O", 0.2375, 0.8646, 0.2089], ["Si", 0.4047, 0.5308, 0.3524], ["O", 0.2226, 0.6794, 0.3941], ["O", 0.78, 0.6071, 0.8707], ["O", 0.2756, 0.8588, 0.78], ["O", 0.1775, 0.06, 0.7634], ["O", 0.8055, 0.7707, 0.5987], ["O", 0.0948, 0.5571, 0.4965], ["Al", 0.2245, 0.2738, 0.4157], ["O", 0.732, 0.2294, 0.6286], ["O", 0.4656, 0.0059, 0.8584], ["Al", 0.4137, 0.0024, 0.5148], ["Si", 0.2641, 0.4951, 0.7356], ["O", 0.8171, 0.235, 0.41], ["O", 0.0304, 0.5063, 0.3088], ["Si", 0.6944, 0.0457, 0.7602], ["O", 0.0066, 0.296, 0.4828], ["Al", 0.8684, 0.1833, 0.8527], ["O", 0.5081, 0.184, 0.3347], ["Al", 0.594, 0.1607, 0.6788], ["Al", 0.1554, 0.1666, 0.7221], ["O", 0.2434, 0.9848, 0.2964], ["Al", 0.4195, 0.8745, 0.8148], ["Si", 0.4838, 0.642, 0.8204], ["O", 0.7294, 0.9179, 0.6601], ["O", 0.2093, 0.6416, 0.5896], ["O", 0.5764, 0.0328, 0.5016], ["O", 0.8169, 0.6764, 0.3396], ["O", 0.3121, 0.4513, 0.4011], ["Si", 0.9046, 0.7617, 0.5567], ["O", 0.9912, 0.7979, 0.2651], ["O", 0.5408, 0.9176, 0.7658], ["O", 0.9448, 0.8391, 0.8167], ["O", 0.2267, 0.1592, 0.5709], ["O", 0.3, 0.5308, 0.3116], ["Al", 0.0792, 0.6539, 0.6283], ["O", 0.53, 0.2527, 0.7047], ["Al", 0.0728, 0.6232, 0.4358], ["O", 0.6386, 0.7733, 0.522], ["O", 0.7546, 0.2102, 0.8944], ["O", 0.4735, 0.7418, 0.6102], ["Al", 0.573, 0.3777, 0.5544], ["O", 0.9973, 0.5919, 0.8389], ["Al", 0.0663, 0.4955, 0.8186], ["Al", 0.1746, 0.7272, 0.7365], ["Si", 0.9651, 0.3998, 0.5112], ["O", 0.7143, 0.6837, 0.2527], ["O", 0.9351, 0.5026, 0.6493], ["Si", 0.8352, 0.3886, 0.608], ["O", 0.3337, 0.9513, 0.397], ["Al", 0.3162, 0.5729, 0.6162], ["O", 0.8186, 0.3761, 0.4877], ["O", 0.4582, 0.2052, 0.525], ["O", 0.2839, 0.252, 0.6699], ["O", 0.6502, 0.7468, 0.8026], ["Al", 0.6072, 0.1715, 0.8531], ["Si", 0.3263, 0.9098, 0.2606], ["O", 0.9993, 0.9102, 0.5256], ["Si", 0.8981, 0.4223, 0.2717], ["O", 0.5845, 0.3111, 0.8515], ["Al", 0.1271, 0.9027, 0.7931], ["O", 0.5389, 0.7011, 0.3511], ["O", 0.5155, 0.999, 0.6447], ["O", 0.4881, 0.5197, 0.8516], ["O", 0.117, 0.0565, 0.2271], ["O", 0.2778, 0.5485, 0.6792], ["O", 0.4693, 0.3474, 0.6098], ["Al", 0.6131, 0.1269, 0.3001], ["Al", 0.3737, 0.8411, 0.6222], ["O", 0.1833, 0.3301, 0.7448], ["O", 0.6463, 0.3539, 0.4135], ["O", 0.6488, 0.6452, 0.4363], ["O", 0.1734, 0.8942, 0.8671], ["Si", 0.8376, 0.6662, 0.2801], ["O", 0.7661, 0.8831, 0.3765], ["O", 0.7176, 0.5493, 0.7827], ["O", 0.2518, 0.2517, 0.4776], ["Si", 0.8478, 0.9352, 0.7018], ["Al", 0.6614, 0.6373, 0.7411], ["Si", 0.794, 0.3676, 0.4265], ["O", 0.2939, 0.7774, 0.2939], ["Si", 0.0788, 0.9046, 0.4753], ["O", 0.4847, 0.0301, 0.2546], ["Al", 0.6679, 0.8115, 0.5961], ["Al", 0.8942, 0.6545, 0.8092], ["O", 0.0354, 0.938, 0.423], ["O", 0.8106, 0.7814, 0.7166], ["O", 0.7345, 0.4313, 0.58], ["O", 0.167, 0.5631, 0.7616], ["O", 0.248, 0.015, 0.4909], ["Al", 0.6798, 0.9585, 0.5095], ["O", 0.7743, 0.2724, 0.2903], ["O", 0.7174, 0.1256, 0.7074], ["O", 0.0205, 0.336, 0.8402], ["O", 0.8475, 0.0203, 0.8592], ["Si", 0.2948, 0.1711, 0.5157], ["O", 0.0282, 0.1727, 0.4037], ["Si", 0.6545, 0.6422, 0.4959], ["O", 0.2717, 0.4122, 0.5916], ["O", 0.2176, 0.7686, 0.6702], ["O", 0.4011, 0.7176, 0.8414], ["Al", 0.5184, 0.3246, 0.3706], ["H", 0.2583, 0.9369, 0.1844], ["H", 0.0926, 0.129, 0.227], ["H", 0.0321, 0.4742, 0.2032], ["H", 0.6914, 0.6549, 0.2183], ["H", 0.1321, 0.7963, 0.8787], ["H", 0.2754, 0.9385, 0.8737], ["H", 0.7907, 0.2874, 0.918], ["H", 0.8187, 0.5889, 0.9001]]}, "definitions": "The barrier for holes is the channel's valence edge less the insulator's, and that for electrons is the insulator's conduction edge less the channel's. By our own rule, the glass's valence edge passes over one filled level for every 20 anions, which in oxides usually puts it 0.2 to 0.7 eV under the highest, and with nitrogen can put it further. Its conduction edge passes over up to as many empty levels that are spread over fewer than ten atoms.", "run_times": ["r²SCAN and HSE06 on the channel in our DFT code, 2 runs (3 to 12 atoms): 8 to 30 s each on 16 vCPUs (AMD EPYC, Intel Xeon).", "melt, quench and vibrations of the glass with PET-MAD, 6 runs (116 atoms): 2,317 to 2,415 s each on 4 vCPUs (AMD EPYC).", "r²SCAN relaxation of the glass in our DFT code, 6 runs (116 atoms): 118 to 211 s each on 16 vCPUs (AMD EPYC, Intel Xeon).", "levels of the glass in our DFT code, once with HSE06 and twice with dielectric-dependent PBE0, 6 runs (116 atoms): 167 to 314 s each on 16 vCPUs (AMD EPYC, Intel Xeon).", "melt and quench of the film with PET-MAD, 16 runs (147 atoms): 955 to 2,383 s each on 4 vCPUs (AMD EPYC, Intel Xeon).", "relaxation of the sheet on the film with PET-MAD and D3, 16 runs (183 atoms): 192 to 834 s each on 4 vCPUs (AMD EPYC, Intel Xeon).", "r²SCAN+rVV10 relaxation of the stack in our DFT code, 16 runs (183 atoms): 45 to 253 s each on 16 vCPUs (AMD EPYC, Intel Xeon)."]}